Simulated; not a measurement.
{"molecule": "CoCl2(NMe3)", "what": "The cross section and rate for the ionisation of dichloro(trimethylamine)cobalt by electrons, with its polarisability, in the gas", "formula": "C3H9Cl2CoN", "ligands": {"NMe3": "trimethylamine"}, "about": "Each species is calculated as one molecule in vacuum, in its lowest form found. Molecules are chosen to fill series, and some have never been made.", "series": ["The ions of MCl2(NMe3), in the gas", "The ions of CoCl2L (L neutral), in the gas"], "method": {"structure": "The lowest form found of the neutral, a quartet, from starts that the learned potential OrbMol-v2 proposed. It was relaxed in ωB97X-D3(BJ), in PySCF.", "cross_section": "The binary-encounter-Bethe (BEB) model of Kim and Rudd (Phys. Rev. A 50, 3954), a formula with no fitted constant, on the binding and kinetic energies of Hartree–Fock orbitals from PySCF 2.15.1. Those are in def2-TZVP. The level with the largest share (36%) of the orbital that ωB97X-D3(BJ)'s ion lacks is moved to ωB97M-V's vertical ionisation energy, as is any that lies above that, and the others keep Hartree–Fock's energies, which are often too deep. The rates depend strongly on those levels, so they're rougher than the peak. It's the total over all the ions that a collision gives, but leaves out excitation followed by autoionisation. Orbitals of like energies are listed together. Atoms beyond Ne have that basis uncontracted, and SBKJC core potentials, after Huo and Kim (Chem. Phys. Lett. 319, 576). Ionisation from those cores is left out.", "on_G₀W₀'s_levels": "The same sum, on ωB97X-D3(BJ)'s orbitals in that basis, with their binding energies from PySCF's G₀W₀ (density-fitted, by analytic continuation), and with no level moved. Each estimates a band of the photoelectron spectrum, without spin–orbit coupling, though beyond about 20 eV a real band often breaks up into satellites. Levels that DFT puts deeper than 40 eV only keep DFT's energies, and are marked so. A level's make-up is Löwdin's, in the free atoms' orbitals. Each spin has levels of its own, which only roughly stand for the ion's multiplets.", "dipole_and_polarisability": "ωB97M-V without its VV10 term, in PySCF, with all electrons in x2c-TZVPPall and diffuse functions. The polarisability is the electronic part alone, from the dipole in small static fields."}, "checks_against_measurements": ["On 1 measured peak cross section of a transition metal's compound, BEB on Hartree–Fock's levels is off by 0.30 Å² (2.0%), but that is too few to judge. BEB on G₀W₀'s levels is off by 9.7%.", "The rates, and the cross sections away from the peak, aren't checked.", "On 23 measured first photoelectron bands of transition metals' compounds (mostly closed shells), G₀W₀ is off by a mean of 0.25 eV (2.6%) and at most 0.7 eV, which passes the limit of 5% that was set beforehand. Their deeper levels aren't checked.", "On 16 measured polarisabilities (of hydrides, halides, three metallocenes and OsO4), ωB97M-V is off by a mean of 0.31 Å³ (3.6%), which passes the limit of 6% that was set beforehand, as do its trends. It had no case like this one, so this counts as unchecked."], "vertical_ionisation_energy_eV": {"ωB97M-V": 9.34, "PBE0-D3(BJ)": 8.93, "r²SCAN-D4": 8.45, "B2GP-PLYP-D3(BJ)": 9.25}, "Hartree–Fock_orbitals_[binding_eV,kinetic_eV,electrons]": [[11.1, 39.3, 3], [11.3, 30.8, 2], [11.6, 22.6, 3], [12.1, 32.6, 2], [12.2, 27.7, 1], [12.5, 40.4, 1], [13.3, 35.0, 2], [15.0, 36.3, 4], [15.3, 29.7, 2], [15.8, 182.4, 1], [15.9, 139.7, 1, "moved to the ionisation energy"], [16.2, 30.0, 2], [16.3, 46.9, 1], [16.3, 54.6, 1], [18.2, 91.8, 2], [18.5, 33.7, 2], [18.8, 115.3, 1], [18.9, 160.9, 1], [19.1, 98.6, 1], [19.3, 27.8, 1], [20.1, 213.7, 2], [20.6, 166.9, 1], [23.4, 38.7, 1], [23.5, 43.8, 1], [27.1, 36.7, 4], [27.9, 15.9, 3], [28.2, 18.2, 1], [35.1, 46.5, 2], [77.7, 113.8, 3], [87.7, 116.3, 3], [121.7, 60.1, 1], [130.1, 60.9, 1], [307.2, 435.9, 6], [425.4, 601.9, 2]], "BEB_cross_section_Å²": {"10 eV": 0.0163, "12 eV": 0.314, "15 eV": 2.17, "20 eV": 6.02, "30 eV": 11.9, "50 eV": 17.1, "70 eV": 18.5, "100 eV": 18.3, "200 eV": 15.0, "500 eV": 9.08, "1000 eV": 5.6}, "its_peak": {"eV": 80, "Å²": 18.6}, "BEB_rate_coefficient_for_Maxwellian_electrons_m³_per_s": {"kT = 2 eV": {"value": 3.1e-16, "with_the_methods'_highest_and_lowest_ionisation_energies": [3.1e-16, 3.3e-16]}, "kT = 3 eV": {"value": 2.9e-15, "with_the_methods'_highest_and_lowest_ionisation_energies": [2.9e-15, 3e-15]}, "kT = 5 eV": {"value": 2.1e-14, "with_the_methods'_highest_and_lowest_ionisation_energies": [2.1e-14, 2.2e-14]}, "kT = 10 eV": {"value": 1.2e-13, "with_the_methods'_highest_and_lowest_ionisation_energies": [1.2e-13, 1.2e-13]}}, "on_G₀W₀'s_levels": {"G₀W₀_levels_[binding_eV,kinetic_eV,electrons,make-up]": [[9.7, 97.4, 1, "59% Cl 3p, 36% Co 3d"], [9.9, 77.4, 1, "52% Cl 3p, 22% N 2p"], [10.2, 76.2, 1, "73% Cl 3p, 26% Co 3d"], [10.4, 53.5, 1, "88% Cl 3p"], [10.5, 46.7, 1, "92% Cl 3p"], [11.0, 25.8, 3, "95% Cl 3p"], [11.0, 47.8, 1, "82% Cl 3p"], [11.3, 139.7, 1, "65% Co 3d, 31% Cl 3p"], [11.4, 31.4, 2, "82% Cl 3p"], [11.6, 51.3, 1, "47% N 2p, 20% H 1s"], [11.7, 83.0, 1, "57% Cl 3p, 35% Co 3d"], [12.0, 82.3, 1, "31% Cl 3p, 26% Co 3d"], [12.8, 75.1, 1, "57% Cl 3p, 31% Co 3d"], [12.8, 204.4, 1, "92% Co 3d"], [13.4, 155.4, 1, "69% Co 3d"], [14.0, 174.1, 1, "77% Co 3d"], [14.2, 35.4, 3, "51% C 2p, 30% H 1s"], [14.2, 40.3, 1, "51% C 2p, 31% H 1s"], [14.2, 143.4, 1, "59% Co 3d"], [14.5, 31.6, 2, "56% C 2p, 39% H 1s"], [14.8, 123.3, 2, "52% Co 3d, 22% C 2p"], [15.3, 28.9, 2, "60% C 2p, 34% H 1s"], [15.3, 57.6, 1, "50% C 2p, 28% H 1s"], [17.2, 33.5, 4, "48% C 2p, 22% H 1s"], [17.7, 27.8, 1, "46% C 2p, 26% N 2p"], [17.8, 33.4, 1, "43% C 2p, 28% N 2p"], [21.1, 40.0, 2, "35% H 1s, 24% C 2s"], [23.6, 15.6, 1, "89% Cl 3s"], [23.7, 17.0, 3, "89% Cl 3s"], [24.1, 37.3, 4, "45% C 2s, 28% H 1s"], [30.1, 47.4, 2, "45% N 2s, 25% C 2s"], [68.4, 113.8, 3, "100% Co 3p", "DFT's"], [72.7, 115.5, 3, "100% Co 3p", "DFT's"], [106.6, 59.9, 1, "99% Co 3s", "DFT's"], [110.7, 60.5, 1, "99% Co 3s", "DFT's"], [281.1, 435.5, 6, "99% C 1s", "DFT's"], [394.4, 601.5, 2, "100% N 1s", "DFT's"]], "BEB_cross_section_Å²": {"10 eV": 0.0119, "12 eV": 0.673, "15 eV": 2.74, "20 eV": 6.97, "30 eV": 13.4, "50 eV": 19.1, "70 eV": 20.6, "100 eV": 20.4, "200 eV": 16.8, "500 eV": 10.2, "1000 eV": 6.32}, "its_peak": {"eV": 80, "Å²": 20.7}, "BEB_rate_coefficient_for_Maxwellian_electrons_m³_per_s": {"kT = 2 eV": 4.2e-16, "kT = 3 eV": 3.7e-15, "kT = 5 eV": 2.5e-14, "kT = 10 eV": 1.3e-13}, "agreement": "Its first level, at 9.71 eV, is 4% above ωB97M-V's vertical ionisation energy without its spin–orbit shift. Its peak is 11% above that on Hartree–Fock's levels, and its rate at kT = 3 eV is 25% above theirs."}, "in_ωB97M-V": {"dipole_moment_D": 6.35, "mean_polarisability_Å³": 15.1}, "atoms_in_ωB97X-D3(BJ)_Å": "Co 0.000 0.000 0.000; Cl 1.863 1.085 -0.264; Cl -1.558 -0.576 1.375; C -0.525 0.412 -2.808; N -0.404 -0.745 -1.899; C 0.735 -1.591 -2.306; C -1.652 -1.532 -1.910; H 0.402 1.000 -2.773; H -1.363 1.046 -2.484; H -0.712 0.074 -3.843; H 0.581 -1.983 -3.327; H 1.658 -0.998 -2.272; H 0.828 -2.437 -1.610; H -1.854 -1.916 -2.926; H -2.488 -0.902 -1.580; H -1.563 -2.373 -1.209", "run_times": ["ωB97X-D3(BJ) relaxations of a neutral species, with its vibrations, and its single points in four functionals and with spin–orbit coupling, and its ions at that structure, its Hartree–Fock orbitals and its dipole in small fields, in PySCF (16 atoms): 2,558 s on 8 vCPUs (AMD EPYC).", "ωB97X-D3(BJ) single points of a neutral and its cation, with the neutral's Hartree–Fock orbitals and G0W0 levels, in PySCF (16 atoms): 338 s on 8 vCPUs (AMD EPYC)."]}